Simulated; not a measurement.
{"formula": "IrSi3As2", "space_group": "P1", "property": "effective masses", "method": {"name": "r²SCAN without spin–orbit coupling or phonons, as the bare bands' conductivity masses, averaged over each edge's carriers at 300 K", "program": "The DFT code and BoltzTraP2 26.3.1", "known_error": "In our tests against HSE06 with spin–orbit coupling, r²SCAN's mean masses were 8% off for the electrons of 12 semiconductors and 13% off for the holes of nine, which were mostly too light."}, "notes": ["A carrier's mass is the harmonic mean over directions.", "The distance to the next band is the least at one k-point, among the states within 0.1 eV of the edge.", "Coordinates of k are in the reciprocal axes of the conventional cell."], "structure": {"cell": {"a": 5.238, "b": 5.674, "c": 7.8, "alpha": 95.21, "beta": 93.18, "gamma": 109.23}, "sites": [["Ir", "1a", 0, 0, 0], ["Ir", "1a", 0.1196, 0.2443, 0.3828], ["Si", "1a", 0.1813, 0.7379, 0.8231], ["Si", "1a", 0.3413, 0.0176, 0.2135], ["Si", "1a", 0.4602, 0.2862, 0.6214], ["Si", "1a", 0.7108, 0.6155, 0.0764], ["Si", "1a", 0.7798, 0.2522, 0.1608], ["Si", "1a", 0.8189, 0.8866, 0.481], ["As", "1a", 0.3138, 0.3953, 0.891], ["As", "1a", 0.428, 0.6596, 0.2976], ["As", "1a", 0.6249, 0.975, 0.7415], ["As", "1a", 0.9145, 0.5299, 0.5617]], "relaxed_in": "r²SCAN", "starting_structure": "a calculated one from the Alexandria database"}, "values": {"electron_mass_mₑ": 0.3, "electron_masses_by_direction_mₑ": {"at 4° from [101]": 0.13, "at 27° from b": 0.67, "at 25° from [11−1]": 1.1}, "electron_density_of_states_mass_mₑ": 0.44, "effective_density_of_conduction_states_at_300_K_per_cm3": 7.2e+18, "conduction_bottom_at": "Γ", "distance_to_the_next_conduction_band_eV": 0.82, "hole_mass_mₑ": 0.52, "hole_masses_by_direction_mₑ": {"at 21° from [111]": 0.37, "at 14° from [1−1−1]": 0.58, "at 24° from [01−1]": 0.76}, "hole_density_of_states_mass_mₑ": 0.83, "effective_density_of_valence_states_at_300_K_per_cm3": 1.9e+19, "valence_top_at": "near k = (0.34, −0.61, 0.23)", "distance_to_the_next_valence_band_eV": 0.4}, "ground_state": {"method": "r²SCAN", "program": "dft", "energy_above_hull_meV_per_atom": 75, "magnetic_order": "none"}, "notes_on_the_results": {"notes": ["The remaining notes are on the crystal's structure and ground state.", "At its size, the gap in r²SCAN is typically 20 to 40% too narrow, by our tests, and can be under half the real one."]}, "run_times": {"this_property": ["r²SCAN single point with band energies, 6 runs (12 atoms, 120 k-points): from 11 s (bands at 1 k-point) to 23 s (bands at 320 k-points) on 16 vCPUs, summing to 1.9 min.", "BoltzTraP2, band interpolation and Boltzmann transport (12 atoms, 3 bands, 646 irreducible k-points): 9 s on 4 vCPUs (AMD EPYC).", "Together these used 31 vCPU-minutes."]}}